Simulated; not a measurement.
{"material": "amorphous Ta₀.₉La₀.₁O₂.₄ on 4H-SiC", "family": "amorphous insulators on GaN and silicon carbide", "design": {"channel": "4H-SiC", "host": "Ta", "guest": "La", "share": 0.1, "nitrogen": 0}, "what": "one cell of amorphous Ta₀.₉La₀.₁O₂.₄", "formula": "La3Ta27O72", "method": "Quenched from the melt with the learned potential PET-MAD, which also gave the vibrations, and relaxed with its cell in r²SCAN (our DFT code). The gap with vibrations is from one snapshot, so its difference from the gap at rest is noisy. A gap is at Γ. It passes over one filled level for every 20 anions, and up to as many empty ones that are spread over fewer than ten atoms. The optical permittivity is from r²SCAN in VASP.", "check_against_measurements": {"summary": "Barriers for holes were compared with 18 photoemission values from three groups, mostly of simple oxides on GaN. A change of insulator within one group's values was 0.63 eV off, against 1.03 eV for predicting no change, but among the metal oxides alone it was hardly better than predicting no change. Barriers for electrons failed the same check (1.6 eV off, no better than no change), and oxynitrides, the interface's own dipole and the other properties are unchecked.", "properties": {"barrier for holes": {"bar": "missed, with an error in a change of 0.63 eV, where 0.5 was allowed and predicting no change gives 1.03", "least_change_taken_as_resolved": "0.65 eV"}}, "failed": {"barrier for electrons": "an error in a change of 1.63 eV, against a bar of 0.50 and 1.60 for predicting no change"}}, "known_limit": "Against 12 measured cases on GaN and SiC, ten of this method's conduction edges were within about 0.8 eV, as often high as low. MgO's was about 3 eV too low, and that of an oxide of Al and Ti 1.5 eV too high. So a change in the barrier for electrons between insulators was no better than predicting none.", "caveats": ["By our own rule, a cell is partly crystallised if its cations' strongest Bragg peak is over half a perfect crystal's. Glassy ones have 0.15 to 0.4 of it, and some lie between.", "The hybrid's gaps of these glasses can miss those of real films by about 2 eV either way. Silica's is 9.9 eV against a measured 8.9 (Afanas'ev and Stesmans, 2000), and MgO's barriers on GaN are 2.3 eV for holes and 0.1 for electrons, against a measured 1.2 and 2.8 (Supardan and colleagues, 2019)."], "quench_ps": 14.1, "partly_crystallised": false, "density_g_cm3": 7.321, "optical_permittivity_zz": 4.25, "gap_ev": {"r2scan": 3.981, "hse06": 5.044, "dielectric_dependent_pbe0": 5.675, "dielectric_dependent_pbe0_with_vibrations": 5.426}, "cations": {"La": {"anions_around": 7.0, "median_bond_angstrom": 2.519}, "Ta": {"anions_around": 5.741, "median_bond_angstrom": 1.966}}, "largest_force_left_ev_angstrom": 0.039, "structure_from_learned_potential": {"lattice_angstrom": [[11.372, 0.0, 0.0], [0.0, 11.372, 0.0], [0.0, 0.0, 11.372]], "sites_fractional": [["La", 0.6167, 0.1302, 0.0107], ["Ta", 0.0437, 0.3997, 0.1081], ["O", 0.3922, 0.2292, 0.9813], ["O", 0.4866, 0.274, 0.7535], ["Ta", 0.8253, 0.0348, 0.7746], ["O", 0.3435, 0.6869, 0.6751], ["O", 0.1986, 0.0995, 0.7871], ["Ta", 0.9276, 0.1048, 0.0722], ["O", 0.8485, 0.9496, 0.6269], ["O", 0.48, 0.4339, 0.3738], ["La", 0.4128, 0.9542, 0.3876], ["O", 0.6296, 0.1729, 0.5574], ["O", 0.6323, 0.916, 0.1711], ["O", 0.7746, 0.8951, 0.8549], ["Ta", 0.0854, 0.4162, 0.786], ["Ta", 0.816, 0.6137, 0.6948], ["O", 0.2844, 0.5048, 0.4508], ["O", 0.4753, 0.7517, 0.0647], ["O", 0.2913, 0.0663, 0.5435], ["O", 0.9523, 0.2544, 0.1306], ["Ta", 0.7958, 0.9411, 0.2247], ["O", 0.5083, 0.7823, 0.8076], ["O", 0.7601, 0.5617, 0.8458], ["O", 0.181, 0.2914, 0.0971], ["O", 0.9557, 0.024, 0.2285], ["O", 0.4965, 0.7702, 0.3153], ["O", 0.497, 0.6259, 0.5153], ["O", 0.0776, 0.4257, 0.2723], ["Ta", 0.3829, 0.353, 0.8727], ["O", 0.5148, 0.976, 0.9552], ["Ta", 0.6908, 0.1605, 0.404], ["Ta", 0.8847, 0.3349, 0.6044], ["O", 0.0171, 0.4271, 0.4948], ["Ta", 0.1784, 0.396, 0.4047], ["Ta", 0.939, 0.5698, 0.4394], ["O", 0.2934, 0.8824, 0.8006], ["O", 0.5851, 0.5859, 0.2646], ["O", 0.8217, 0.5075, 0.5499], ["O", 0.7747, 0.7763, 0.2569], ["Ta", 0.2179, 0.7265, 0.7683], ["Ta", 0.9795, 0.8588, 0.5756], ["O", 0.9225, 0.6879, 0.995], ["O", 0.4973, 0.8721, 0.5614], ["O", 0.9086, 0.7355, 0.7603], ["Ta", 0.4243, 0.6038, 0.3693], ["O", 0.294, 0.7163, 0.3815], ["O", 0.222, 0.7387, 0.1605], ["O", 0.0988, 0.8183, 0.899], ["O", 0.839, 0.1211, 0.9336], ["O", 0.7106, 0.6632, 0.0832], ["Ta", 0.2824, 0.6079, 0.0715], ["O", 0.8341, 0.1921, 0.6996], ["Ta", 0.87, 0.6492, 0.152], ["Ta", 0.4197, 0.8508, 0.9315], ["O", 0.0578, 0.0386, 0.5736], ["O", 0.1151, 0.8027, 0.6538], ["Ta", 0.582, 0.4091, 0.251], ["O", 0.3655, 0.5562, 0.2044], ["O", 0.7622, 0.0977, 0.1493], ["Ta", 0.1679, 0.9772, 0.9006], ["O", 0.2809, 0.3165, 0.3014], ["O", 0.6821, 0.3027, 0.8888], ["O", 0.6577, 0.0875, 0.793], ["O", 0.6742, 0.6868, 0.659], ["O", 0.6934, 0.3077, 0.3171], ["O", 0.5158, 0.473, 0.8623], ["O", 0.7733, 0.0155, 0.375], ["Ta", 0.6614, 0.4589, 0.9292], ["O", 0.1352, 0.5396, 0.0702], ["Ta", 0.3256, 0.241, 0.1576], ["O", 0.9022, 0.4901, 0.1044], ["O", 0.1641, 0.2503, 0.4907], ["O", 0.8508, 0.5604, 0.3065], ["O", 0.8506, 0.2456, 0.4741], ["O", 0.043, 0.2844, 0.6799], ["O", 0.0178, 0.8716, 0.4192], ["O", 0.9821, 0.9788, 0.8221], ["O", 0.9008, 0.7068, 0.5432], ["O", 0.0845, 0.6406, 0.4116], ["O", 0.2879, 0.9479, 0.0057], ["Ta", 0.598, 0.7464, 0.1807], ["Ta", 0.5093, 0.7376, 0.643], ["La", 0.1008, 0.0759, 0.3523], ["O", 0.3326, 0.4625, 0.9835], ["O", 0.145, 0.5738, 0.7834], ["O", 0.4903, 0.2917, 0.175], ["O", 0.6452, 0.44, 0.0894], ["O", 0.2481, 0.3503, 0.776], ["O", 0.2113, 0.9197, 0.3249], ["O", 0.3023, 0.6968, 0.9247], ["Ta", 0.1741, 0.1379, 0.6251], ["Ta", 0.9206, 0.8273, 0.9112], ["O", 0.0809, 0.064, 0.0172], ["O", 0.9388, 0.4764, 0.7252], ["Ta", 0.1489, 0.7653, 0.3081], ["O", 0.8787, 0.9114, 0.0608], ["Ta", 0.6417, 0.2353, 0.7127], ["O", 0.0374, 0.3731, 0.9302], ["O", 0.5534, 0.1043, 0.3457], ["O", 0.7238, 0.3725, 0.6683], ["O", 0.309, 0.0974, 0.2211], ["O", 0.0003, 0.7318, 0.2167]]}, "structure_after_r2scan": {"lattice_angstrom": [[11.308, -0.093, -0.108], [-0.093, 11.246, -0.398], [-0.108, -0.398, 11.529]], "sites_fractional": [["La", 0.6221, 0.1527, 0.0116], ["Ta", 0.0422, 0.3984, 0.1047], ["O", 0.3866, 0.2417, 0.9756], ["O", 0.4902, 0.3012, 0.7465], ["Ta", 0.8257, 0.0445, 0.7754], ["O", 0.3429, 0.6836, 0.6675], ["O", 0.1947, 0.0931, 0.7843], ["Ta", 0.9352, 0.1013, 0.0694], ["O", 0.8623, 0.966, 0.6242], ["O", 0.4639, 0.421, 0.3637], ["La", 0.4302, 0.9498, 0.423], ["O", 0.6381, 0.1751, 0.5682], ["O", 0.6295, 0.9087, 0.1701], ["O", 0.773, 0.8973, 0.8382], ["Ta", 0.1043, 0.413, 0.7977], ["Ta", 0.7989, 0.5758, 0.7161], ["O", 0.2855, 0.5093, 0.4433], ["O", 0.471, 0.7551, 0.062], ["O", 0.3217, 0.0898, 0.5613], ["O", 0.9554, 0.2552, 0.1385], ["Ta", 0.796, 0.9502, 0.2157], ["O", 0.5051, 0.7824, 0.8138], ["O", 0.7461, 0.5409, 0.8628], ["O", 0.1888, 0.3113, 0.0888], ["O", 0.9603, 0.0305, 0.2253], ["O", 0.5048, 0.7624, 0.3116], ["O", 0.497, 0.6304, 0.5033], ["O", 0.0797, 0.4291, 0.2695], ["Ta", 0.3778, 0.3523, 0.8663], ["O", 0.5104, 0.9869, 0.9656], ["Ta", 0.6968, 0.1572, 0.4189], ["Ta", 0.8987, 0.3382, 0.6096], ["O", 0.0242, 0.4375, 0.4992], ["Ta", 0.1709, 0.4001, 0.4066], ["Ta", 0.9402, 0.5858, 0.4457], ["O", 0.2929, 0.8835, 0.7997], ["O", 0.5815, 0.5656, 0.2623], ["O", 0.8355, 0.5084, 0.5562], ["O", 0.7752, 0.7731, 0.2272], ["Ta", 0.2137, 0.7255, 0.7578], ["Ta", 0.9938, 0.8817, 0.5599], ["O", 0.893, 0.7011, 0.9994], ["O", 0.5182, 0.8696, 0.5833], ["O", 0.8946, 0.708, 0.7659], ["Ta", 0.427, 0.5927, 0.3607], ["O", 0.3012, 0.7109, 0.3696], ["O", 0.2263, 0.7496, 0.1571], ["O", 0.0904, 0.8126, 0.8856], ["O", 0.8379, 0.1279, 0.9377], ["O", 0.6845, 0.6205, 0.0783], ["Ta", 0.2693, 0.617, 0.0611], ["O", 0.8369, 0.205, 0.7113], ["Ta", 0.878, 0.6472, 0.1517], ["Ta", 0.4148, 0.857, 0.9377], ["O", 0.082, 0.0455, 0.5668], ["O", 0.111, 0.808, 0.6481], ["Ta", 0.5837, 0.3891, 0.2597], ["O", 0.3603, 0.5516, 0.1759], ["O", 0.7595, 0.0988, 0.1518], ["Ta", 0.1623, 0.9772, 0.8906], ["O", 0.2646, 0.2991, 0.3014], ["O", 0.6756, 0.318, 0.8904], ["O", 0.6584, 0.0973, 0.7897], ["O", 0.6621, 0.6557, 0.673], ["O", 0.6911, 0.3068, 0.3467], ["O", 0.4957, 0.4756, 0.9308], ["O", 0.7775, 0.0097, 0.3723], ["Ta", 0.6543, 0.4736, 0.9769], ["O", 0.1209, 0.5503, 0.0722], ["Ta", 0.3158, 0.2347, 0.1561], ["O", 0.8939, 0.485, 0.0956], ["O", 0.1701, 0.2564, 0.4927], ["O", 0.855, 0.5718, 0.3099], ["O", 0.8604, 0.2358, 0.4812], ["O", 0.0488, 0.2853, 0.6787], ["O", 0.0306, 0.8795, 0.4021], ["O", 0.9806, 0.9799, 0.8273], ["O", 0.9027, 0.7335, 0.526], ["O", 0.0886, 0.648, 0.4073], ["O", 0.2789, 0.9466, 0.0028], ["Ta", 0.5936, 0.7422, 0.1772], ["Ta", 0.5109, 0.7313, 0.6521], ["La", 0.1197, 0.0847, 0.3474], ["O", 0.2597, 0.4623, 0.9138], ["O", 0.1433, 0.5724, 0.7566], ["O", 0.4871, 0.2627, 0.1826], ["O", 0.6627, 0.3793, 0.1076], ["O", 0.2517, 0.314, 0.7448], ["O", 0.2358, 0.9231, 0.3463], ["O", 0.2947, 0.6984, 0.9155], ["Ta", 0.1963, 0.1593, 0.6323], ["Ta", 0.9118, 0.8241, 0.8978], ["O", 0.087, 0.0771, 0.0127], ["O", 0.9453, 0.4657, 0.7438], ["Ta", 0.1591, 0.7701, 0.3119], ["O", 0.8782, 0.9226, 0.0504], ["Ta", 0.65, 0.2521, 0.7264], ["O", 0.0381, 0.3638, 0.9299], ["O", 0.5561, 0.0943, 0.3591], ["O", 0.7343, 0.3878, 0.6742], ["O", 0.2707, 0.09, 0.1928], ["O", 0.0111, 0.7255, 0.2117]]}, "run_times": ["r²SCAN and HSE06 on the channel's crystal in our DFT code (8 atoms): 8 s on 16 vCPUs (Intel Xeon).", "melt, quench and vibrations of the glass with PET-MAD, 6 runs (102 atoms): 1,970 to 2,643 s each on 4 vCPUs (AMD EPYC).", "r²SCAN relaxation of the glass in our DFT code, 6 runs (102 atoms): 142 to 890 s each on 16 vCPUs (AMD EPYC, Intel Xeon).", "levels of the glass in our DFT code, once with HSE06 and twice with dielectric-dependent PBE0, 6 runs (102 atoms): 246 to 553 s each on 16 vCPUs (AMD EPYC).", "melt and quench of the insulator on the channel with PET-MAD, 10 runs (275 atoms): 1,286 to 1,705 s each on 16 vCPUs (AMD EPYC).", "r²SCAN relaxation of the stack in our DFT code, 10 runs (371 atoms): 244 to 424 s each on 16 vCPUs (AMD EPYC, Intel Xeon)."]}